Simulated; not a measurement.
{"formula": "AgHf2(PO4)3", "space_group": "R-3c", "property": "infrared spectrum", "method": {"name": "r²SCAN, from the harmonic vibrations at Γ and the Born charges", "program": "dft", "known_error": "In our tests of r²SCAN on 200 measured infrared and Raman lines of 41 crystals, half of the frequencies were within 1.6% and nine in ten within 7%, soft ones worst, but no intensity was compared with a measurement."}, "notes": ["By symmetry, the optical modes are 8A1g + 17Eg, seen in Raman spectra alone; 9A2u + 18Eu, seen in infrared spectra alone; and 9A1u + 9A2g, seen in neither.", "Only a few kinds of bond are examined in naming a mode's motion, so it may also stretch others.", "The lines are at their harmonic, transverse frequencies. Stability away from Γ wasn't calculated. Intensities are areas, averaged over directions and for a mole of the formula as it's written. A relative one has the largest as 100, and is null where symmetry forbids the line. Brackets give the direction of the field that is absorbed. Only the main shares of the kinetic energy are given.", "The values leave out spin–orbit coupling.", "The remaining notes are on the crystal's structure and ground state.", "r²SCAN puts Cu's and Ag's filled d levels too high, so such a compound's gap is typically 0.8 to 1.5 eV too narrow, and can close."], "caution": "Some of these results are doubtful; see the notes after them.", "structure": {"cell": {"a": 8.83, "c": 22.731}, "sites": [["Ag", "6b", 0, 0, 0], ["Hf", "12c", 0, 0, 0.1451], ["P", "18e", 0.2895, 0, 0.25], ["O", "36f", 0.0177, 0.2, 0.195], ["O", "36f", 0.0247, 0.195, 0.9121]], "relaxed_in": "r²SCAN", "starting_structure": "a calculated one from the Materials Cloud three-dimensional crystals database, as copied in the data set Massive Atomic Diversity"}, "values": {"infrared_active_lines": 27, "strongest_line_cm-1": 1012, "its_intensity_km_per_mol": 9392, "total_intensity_km_per_mol": 19370, "highest_polar_longitudinal_frequency_cm-1": 1249, "lines": [{"frequency_cm-1": 18, "symmetry": "Eu (⊥ c)", "relative_intensity": 0, "raman_active": false, "kinetic_energy": "Ag 95%"}, {"frequency_cm-1": 25, "symmetry": "Eu (⊥ c)", "relative_intensity": 0, "raman_active": false, "kinetic_energy": "Ag 89%"}, {"frequency_cm-1": 62, "symmetry": "Eg", "relative_intensity": null, "raman_active": true, "kinetic_energy": "O 70%, Hf 29%", "motion": "turns PO₄ groups"}, {"frequency_cm-1": 71, "symmetry": "A2g", "relative_intensity": null, "raman_active": false, "kinetic_energy": "O 99%", "motion": "turns PO₄ groups"}, {"frequency_cm-1": 91, "symmetry": "A1u", "relative_intensity": null, "raman_active": false, "kinetic_energy": "Ag 76%"}, {"frequency_cm-1": 92, "symmetry": "Eu (⊥ c)", "relative_intensity": 0, "raman_active": false, "kinetic_energy": "O 86%", "motion": "turns PO₄ groups"}, {"frequency_cm-1": 101, "symmetry": "Eg", "relative_intensity": null, "raman_active": true, "kinetic_energy": "O 41%, Hf 40%, P 19%"}, {"frequency_cm-1": 103, "symmetry": "A1g", "relative_intensity": null, "raman_active": true, "kinetic_energy": "Hf 76%, O 17%"}, {"frequency_cm-1": 113, "symmetry": "A2u (∥ c)", "relative_intensity": 0, "raman_active": false, "kinetic_energy": "Ag 78%"}, {"frequency_cm-1": 123, "symmetry": "A2g", "relative_intensity": null, "raman_active": false, "kinetic_energy": "Hf 68%, O 18%"}, {"frequency_cm-1": 125, "symmetry": "Eg", "relative_intensity": null, "raman_active": true, "kinetic_energy": "O 53%, Hf 43%"}, {"frequency_cm-1": 126, "symmetry": "A2u (∥ c)", "relative_intensity": 0, "raman_active": false, "kinetic_energy": "O 100%", "motion": "turns PO₄ groups"}, {"frequency_cm-1": 128, "symmetry": "Eu (⊥ c)", "relative_intensity": 0, "raman_active": false, "kinetic_energy": "Hf 71%, O 17%"}, {"frequency_cm-1": 145, "symmetry": "Eg", "relative_intensity": null, "raman_active": true, "kinetic_energy": "O 70%, P 20%", "motion": "shifts PO₄ groups"}, {"frequency_cm-1": 153, "symmetry": "A2u (∥ c)", "relative_intensity": 2, "raman_active": false, "kinetic_energy": "O 64%, P 23%", "motion": "shifts PO₄ groups"}, {"frequency_cm-1": 159, "symmetry": "A1u", "relative_intensity": null, "raman_active": false, "kinetic_energy": "O 58%, Ag 22%, Hf 18%"}, {"frequency_cm-1": 181, "symmetry": "A1g", "relative_intensity": null, "raman_active": true, "kinetic_energy": "O 91%", "motion": "turns PO₄ groups"}, {"frequency_cm-1": 189, "symmetry": "Eg", "relative_intensity": null, "raman_active": true, "kinetic_energy": "O 84%", "motion": "turns PO₄ groups"}, {"frequency_cm-1": 190, "symmetry": "Eu (⊥ c)", "relative_intensity": 2, "raman_active": false, "kinetic_energy": "O 90%", "motion": "turns PO₄ groups"}, {"frequency_cm-1": 195, "symmetry": "A2g", "relative_intensity": null, "raman_active": false, "kinetic_energy": "O 80%, P 16%", "motion": "shifts PO₄ groups"}, {"frequency_cm-1": 205, "symmetry": "A2g", "relative_intensity": null, "raman_active": false, "kinetic_energy": "O 65%, Hf 24%"}, {"frequency_cm-1": 213, "symmetry": "Eu (⊥ c)", "relative_intensity": 5, "raman_active": false, "kinetic_energy": "O 59%, Hf 33%"}, {"frequency_cm-1": 214, "symmetry": "A1u", "relative_intensity": null, "raman_active": false, "kinetic_energy": "Hf 62%, O 36%"}, {"frequency_cm-1": 217, "symmetry": "A2u (∥ c)", "relative_intensity": 3, "raman_active": false, "kinetic_energy": "O 74%, Hf 19%"}, {"frequency_cm-1": 219, "symmetry": "Eg", "relative_intensity": null, "raman_active": true, "kinetic_energy": "O 54%, Hf 45%"}, {"frequency_cm-1": 234, "symmetry": "Eu (⊥ c)", "relative_intensity": 1, "raman_active": false, "kinetic_energy": "O 92%", "motion": "turns PO₄ groups"}, {"frequency_cm-1": 275, "symmetry": "A1g", "relative_intensity": null, "raman_active": true, "kinetic_energy": "O 74%, Hf 17%", "motion": "shifts PO₄ groups"}, {"frequency_cm-1": 282, "symmetry": "Eu (⊥ c)", "relative_intensity": 17, "raman_active": false, "kinetic_energy": "O 75%, Hf 18%"}, {"frequency_cm-1": 285, "symmetry": "Eg", "relative_intensity": null, "raman_active": true, "kinetic_energy": "O 81%", "motion": "shifts PO₄ groups"}, {"frequency_cm-1": 285, "symmetry": "A1u", "relative_intensity": null, "raman_active": false, "kinetic_energy": "O 79%, P 17%", "motion": "shifts PO₄ groups"}, {"frequency_cm-1": 298, "symmetry": "Eu (⊥ c)", "relative_intensity": 0, "raman_active": false, "kinetic_energy": "O 86%", "motion": "shifts PO₄ groups"}, {"frequency_cm-1": 299, "symmetry": "A2u (∥ c)", "relative_intensity": 11, "raman_active": false, "kinetic_energy": "O 85%"}, {"frequency_cm-1": 315, "symmetry": "Eg", "relative_intensity": null, "raman_active": true, "kinetic_energy": "O 77%", "motion": "shifts PO₄ groups"}, {"frequency_cm-1": 372, "symmetry": "A2g", "relative_intensity": null, "raman_active": false, "kinetic_energy": "O 82%, P 18%", "motion": "shifts PO₄ groups"}, {"frequency_cm-1": 379, "symmetry": "Eu (⊥ c)", "relative_intensity": 2, "raman_active": false, "kinetic_energy": "O 99%", "motion": "bends PO₄ groups"}, {"frequency_cm-1": 403, "symmetry": "Eg", "relative_intensity": null, "raman_active": true, "kinetic_energy": "O 97%", "motion": "bends PO₄ groups"}, {"frequency_cm-1": 410, "symmetry": "Eu (⊥ c)", "relative_intensity": 0, "raman_active": false, "kinetic_energy": "O 99%", "motion": "bends PO₄ groups"}, {"frequency_cm-1": 420, "symmetry": "A1g", "relative_intensity": null, "raman_active": true, "kinetic_energy": "O 96%", "motion": "bends PO₄ groups"}, {"frequency_cm-1": 422, "symmetry": "A1u", "relative_intensity": null, "raman_active": false, "kinetic_energy": "O 97%", "motion": "bends PO₄ groups"}, {"frequency_cm-1": 428, "symmetry": "Eg", "relative_intensity": null, "raman_active": true, "kinetic_energy": "O 99%", "motion": "bends PO₄ groups"}, {"frequency_cm-1": 434, "symmetry": "A1u", "relative_intensity": null, "raman_active": false, "kinetic_energy": "O 96%", "motion": "bends PO₄ groups"}, {"frequency_cm-1": 434, "symmetry": "A1g", "relative_intensity": null, "raman_active": true, "kinetic_energy": "O 98%", "motion": "bends PO₄ groups"}, {"frequency_cm-1": 546, "symmetry": "Eu (⊥ c)", "relative_intensity": 1, "raman_active": false, "kinetic_energy": "O 57%, P 41%", "motion": "bends PO₄ groups"}, {"frequency_cm-1": 548, "symmetry": "A2u (∥ c)", "relative_intensity": 0, "raman_active": false, "kinetic_energy": "O 55%, P 42%", "motion": "bends PO₄ groups"}, {"frequency_cm-1": 552, "symmetry": "Eg", "relative_intensity": null, "raman_active": true, "kinetic_energy": "O 57%, P 43%", "motion": "bends PO₄ groups"}, {"frequency_cm-1": 560, "symmetry": "A2g", "relative_intensity": null, "raman_active": false, "kinetic_energy": "O 58%, P 41%", "motion": "bends PO₄ groups"}, {"frequency_cm-1": 562, "symmetry": "Eu (⊥ c)", "relative_intensity": 0, "raman_active": false, "kinetic_energy": "O 58%, P 40%", "motion": "bends PO₄ groups"}, {"frequency_cm-1": 573, "symmetry": "A1u", "relative_intensity": null, "raman_active": false, "kinetic_energy": "O 58%, P 42%", "motion": "bends PO₄ groups"}, {"frequency_cm-1": 574, "symmetry": "Eg", "relative_intensity": null, "raman_active": true, "kinetic_energy": "O 65%, P 32%", "motion": "bends PO₄ groups"}, {"frequency_cm-1": 577, "symmetry": "A1g", "relative_intensity": null, "raman_active": true, "kinetic_energy": "O 63%, P 33%", "motion": "bends PO₄ groups"}, {"frequency_cm-1": 631, "symmetry": "Eg", "relative_intensity": null, "raman_active": true, "kinetic_energy": "O 64%, P 35%", "motion": "bends PO₄ groups"}, {"frequency_cm-1": 632, "symmetry": "A2u (∥ c)", "relative_intensity": 5, "raman_active": false, "kinetic_energy": "O 59%, P 41%", "motion": "bends PO₄ groups"}, {"frequency_cm-1": 642, "symmetry": "Eu (⊥ c)", "relative_intensity": 0, "raman_active": false, "kinetic_energy": "O 67%, P 31%", "motion": "bends PO₄ groups"}, {"frequency_cm-1": 656, "symmetry": "A2g", "relative_intensity": null, "raman_active": false, "kinetic_energy": "O 71%, P 27%", "motion": "bends PO₄ groups"}, {"frequency_cm-1": 1011, "symmetry": "Eg", "relative_intensity": null, "raman_active": true, "kinetic_energy": "O 61%, P 39%", "motion": "stretches P–O antisymmetrically"}, {"frequency_cm-1": 1012, "symmetry": "Eu (⊥ c)", "relative_intensity": 100, "raman_active": false, "kinetic_energy": "O 61%, P 39%", "motion": "stretches P–O antisymmetrically"}, {"frequency_cm-1": 1020, "symmetry": "Eu (⊥ c)", "relative_intensity": 2, "raman_active": false, "kinetic_energy": "O 66%, P 33%", "motion": "stretches P–O antisymmetrically"}, {"frequency_cm-1": 1024, "symmetry": "Eg", "relative_intensity": null, "raman_active": true, "kinetic_energy": "O 68%, P 32%", "motion": "stretches P–O antisymmetrically"}, {"frequency_cm-1": 1031, "symmetry": "A2u (∥ c)", "relative_intensity": 32, "raman_active": false, "kinetic_energy": "O 62%, P 38%", "motion": "stretches P–O antisymmetrically"}, {"frequency_cm-1": 1044, "symmetry": "A1g", "relative_intensity": null, "raman_active": true, "kinetic_energy": "O 61%, P 39%", "motion": "stretches P–O antisymmetrically"}, {"frequency_cm-1": 1044, "symmetry": "Eu (⊥ c)", "relative_intensity": 7, "raman_active": false, "kinetic_energy": "O 66%, P 34%", "motion": "stretches P–O antisymmetrically"}, {"frequency_cm-1": 1045, "symmetry": "Eg", "relative_intensity": null, "raman_active": true, "kinetic_energy": "O 67%, P 33%", "motion": "stretches P–O antisymmetrically"}, {"frequency_cm-1": 1054, "symmetry": "A2g", "relative_intensity": null, "raman_active": false, "kinetic_energy": "O 61%, P 39%", "motion": "stretches P–O antisymmetrically"}, {"frequency_cm-1": 1059, "symmetry": "A1u", "relative_intensity": null, "raman_active": false, "kinetic_energy": "O 99%", "motion": "stretches P–O symmetrically"}, {"frequency_cm-1": 1066, "symmetry": "Eg", "relative_intensity": null, "raman_active": true, "kinetic_energy": "O 91%", "motion": "stretches P–O"}, {"frequency_cm-1": 1067, "symmetry": "Eu (⊥ c)", "relative_intensity": 4, "raman_active": false, "kinetic_energy": "O 93%", "motion": "stretches P–O"}, {"frequency_cm-1": 1088, "symmetry": "A1g", "relative_intensity": null, "raman_active": true, "kinetic_energy": "O 100%", "motion": "stretches P–O symmetrically"}, {"frequency_cm-1": 1195, "symmetry": "A2u (∥ c)", "relative_intensity": 11, "raman_active": false, "kinetic_energy": "O 69%, P 31%", "motion": "stretches P–O antisymmetrically"}, {"frequency_cm-1": 1209, "symmetry": "A1u", "relative_intensity": null, "raman_active": false, "kinetic_energy": "O 67%, P 33%", "motion": "stretches P–O antisymmetrically"}, {"frequency_cm-1": 1219, "symmetry": "A2g", "relative_intensity": null, "raman_active": false, "kinetic_energy": "O 66%, P 34%", "motion": "stretches P–O antisymmetrically"}]}, "ground_state": {"method": "r²SCAN", "program": "dft", "energy_above_hull_meV_per_atom": 0, "magnetic_order": "none"}, "notes_on_the_results": {"notes": ["The Born charges, as means over directions and each element's atoms, are 1.37 for Ag, 5.49 for Hf, 4.27 for P and −2.10 for O. A line's dipole needn't follow from the mean Born charges, since their principal values run from −3.89 to −1.08 for O.", "The lowest vibration at Γ, at 18 cm⁻¹, is too near zero to tell whether the crystal would distort."]}, "run_times": {"this_property": ["r²SCAN DFPT Γ-point phonons, permittivity and Born charges with their ground state (36 atoms, 25 k-points, further k-points of its own for the field's response): 2.9 min on 16 vCPUs (Intel Xeon)."]}}